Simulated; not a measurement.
{"formula": "SrAsO3", "space_group": "P1", "property": "second-order optical susceptibility", "method": {"name": "r²SCAN perturbation theory to third order, for the electrons at low frequency with the ions held", "program": "The DFT code, with our own scripts for the figures over directions", "known_error": "In our tests on 17 crystals with gaps over 1.5 eV in r²SCAN, a main entry was typically 15% from the one measured with infrared light and at worst 3 times it, in NaNO₂, and small entries were far rougher."}, "notes": ["The response has local fields but no excitons, and keeps r²SCAN's own gap, which is about 4.0 eV on its k-mesh, though a mesh can miss the band edges.", "d is half of χ⁽²⁾, in Voigt's notation with x along a, y along b and z normal to both. Symmetry, and Kleinman's at low frequency, gives the entries that aren't listed, and all change sign in the inverted crystal.", "A powder's d is Kurtz and Perry's root mean square over orientations, which ignores phase matching. The largest d is a size, without its sign.", "Miller's ratio is the powder's d over the cube of the mean linear susceptibility.", "The remaining notes are on the crystal's structure and ground state.", "The gap in r²SCAN is typically 20 to 30% too narrow, by our tests."], "caution": "The crystal's structure or ground state is in some doubt; see the notes after the results.", "values": {"powder_d_pm_per_V": 1.86, "largest_d_with_pump_and_harmonic_polarised_alike_pm_per_V": 3.69, "light_polarised_for_that_d": "at θ = 42° from z and φ = −144° from x", "d_pm_per_V": {"d14": 1.63, "d13": -1.13, "d33": 1.11, "d22": -0.87, "d12": 0.84, "d31": 0.64, "d23": -0.53, "d16": -0.22, "d11": 0.19, "d32": 0.07}, "refractive_indices_for_light_polarised": {"at θ = 89° from z and φ = −144° from x": 1.699, "at θ = 64° from z and φ = −53° from x": 1.739, "at θ = 26° from z and φ = 125° from x": 1.751}, "miller_ratio_pm_per_V": 0.236}, "structure": {"cell": {"a": 4.743, "b": 5.634, "c": 6.887, "alpha": 106.59, "beta": 106.83, "gamma": 90.72}, "sites": [["Sr", "1a", 0, 0, 0], ["Sr", "1a", -0.1664, 0.3217, 0.5429], ["As", "1a", 0.3063, 0.8351, 0.5281], ["As", "1a", 0.469, 0.4865, 0.0975], ["O", "1a", 0.0909, 0.9819, 0.369], ["O", "1a", 0.142, 0.7362, 0.6798], ["O", "1a", 0.107, 0.4039, 0.9397], ["O", "1a", 0.3961, 0.5596, 0.3771], ["O", "1a", 0.6155, 0.0241, 0.6734], ["O", "1a", 0.5835, 0.2078, 0.1355]], "relaxed_in": "r²SCAN", "starting_structure": "a calculated one from the Open Quantum Materials Database"}, "ground_state": {"method": "r²SCAN", "program": "dft", "energy_above_hull_meV_per_atom": 68, "magnetic_order": "none"}, "notes_on_the_results": {"notes": ["The remaining notes are on the crystal's structure and ground state.", "The crystal's relaxation moved far from the starting structure."]}, "run_times": {"this_property": ["r²SCAN DFPT Raman tensors and χ⁽²⁾ with their ground state (10 atoms, 36 k-points, 60-point k-mesh for the density and further k-points of its own for the field's response): 98 s on 16 vCPUs (Intel Xeon)."]}}